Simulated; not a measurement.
{"formula": "CeIrSn", "space_group": "P-62m", "property": "orbital make-up of the electronic states", "method": {"name": "r²SCAN, with Löwdin's projections of the states", "program": "our DFT code", "known_error": "In our tests on 61 crystals, our DFT code and VASP agreed within 0.05 eV on a centre and 1 point on a share nine times in ten, but another choice of orbitals often changes a share by 10 to 60% of itself, and typically moves a centre by 0.1 eV, or by 0.3 for an early metal's d and 0.7 for a metal's p."}, "notes": ["Our DFT code projects the states on free atoms' orbitals, made orthogonal by Löwdin's method, and our own script averages over energy, so counts and shares are approximate.", "A shell's centre is the mean energy of the middle 80% of its filled states, over all its element's atoms, and its marks are the means around their 10% and 90% points. Its count includes its share of the bonds, so a formally empty shell has one too.", "Energies are from the Fermi level, and states are counted down to −12 eV, or −17 for Ce 5d, Sn 5s and Sn 5p. A shell may have gaps between its marks, so its centre is a mean and needn't be a level. Weight in a distant band can pull a mark far out, and the centre too.", "Densities of states are of both spins, and are converged to about 5%, except beside narrow peaks and in dips. Those at the Fermi level are averaged over about 0.1 eV, so beside a steep edge they take in its tail.", "The rest of the states lies in shells that aren't named, such as most elements' outer s, or in no orbital, as between the atoms. Most metals' empty p shells aren't projected on, so their neighbours' counts and shares take in part of that weight.", "The d shell of Ce is wide enough to take in part of the neighbours' states, so its weight in the filled states and at the Fermi level can be too high.", "These states are calculated without spin–orbit coupling, which would split Ce 4f, Ir 5d and Sn 5p.", "The remaining notes are on the crystal's structure and ground state.", "r²SCAN leaves the 4f electron of trivalent Ce at the Fermi level, which can make an insulator a metal. A partly filled 4f shell has several states in r²SCAN, and a calculation can end in one that is up to 0.1 eV per atom above the lowest.", "r²SCAN can give a metal moments that are too large, or that the real one lacks, and can choose the wrong order."], "caution": "The crystal's structure or ground state is in some doubt; see the notes after the results.", "values": {"filled_shells": {"Ce 5d": {"electrons_per_atom": 2.4, "centre_eV": -2.7, "lower_mark_eV": -6.2, "upper_mark_eV": -0.5}, "Ce 4f": {"electrons_per_atom": 1.1, "centre_eV": -0.79, "lower_mark_eV": -2.7, "upper_mark_eV": 0.0}, "Ir 5d": {"electrons_per_atom": 8.0, "centre_eV": -2.68, "lower_mark_eV": -4.0, "upper_mark_eV": -1.4}, "Sn 5s": {"electrons_per_atom": 1.3, "centre_eV": -7.83, "lower_mark_eV": -9.6, "upper_mark_eV": -3.5}, "Sn 5p": {"electrons_per_atom": 2.6, "centre_eV": -3.02, "lower_mark_eV": -5.5, "upper_mark_eV": -0.6}}, "states_at_the_fermi_level_per_eV_per_atom": 0.76, "mean_states_per_eV_per_atom_in_ranges_from_the_fermi_level": {"−1.5 to 0 eV": 0.74, "−0.3 to 0 eV": 0.8, "0 to 0.3 eV": 0.96, "0 to 1.5 eV": 2.91}, "shares_at_the_fermi_level_percent": {"Ce 4f": 77, "Ce 5d": 10, "Ir 5d": 5, "Sn 5p": 4, "the rest": 3}, "states_at_the_fermi_level_per_eV_per_atom_of_its_element": {"Ce 5d": 0.24, "Ce 4f": 1.75, "Ir 5d": 0.11, "Sn 5s": 0.006, "Sn 5p": 0.1}}, "structure": {"cell": {"a": 7.466, "c": 4.075}, "sites": [["Ce", "3f", 0.414, 0, 0], ["Ir", "1a", 0, 0, 0], ["Ir", "2d", "1/3", "2/3", 0.5], ["Sn", "3g", 0.7483, 0, 0.5]], "relaxed_in": "r²SCAN", "starting_structure": "a calculated one from the Materials Project"}, "ground_state": {"method": "r²SCAN", "program": "our DFT code", "energy_above_hull_meV_per_atom": 0, "magnetic_order": "antiferromagnetic", "kind_of_order_is_decided_in_this_method": false}, "notes_on_the_results": {"notes": ["Within 1.5 eV of the Fermi level the density of states, per eV and atom and averaged over about 0.1 eV, is highest (6.98) at +0.50 eV. It stays above half of that from +0.28 to +0.72 eV. Within 1.5 eV of the Fermi level it is lowest (0.49) at −1.10 eV.", "The remaining notes are on the crystal's structure and ground state.", "Learned potentials relaxed some other structures of this formula and put them higher, and DFT didn't calculate them, so one may still be lower.", "The magnetic order is undecided, since the states that were compared may fill their orbitals differently.", "In its magnetic order, a distortion shifts atoms by up to 0.06 Å, which is averaged out in the structure that is given."]}, "run_times": {"this_property": ["Our DFT code, r²SCAN single point with density of states (18 atoms, 135 k-points, 720-point k-mesh for the density of states, spin-polarised): 3.5 min on 16 vCPUs (AMD EPYC)."]}}